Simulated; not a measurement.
{"formula": "Mg14ZnSn", "space_group": "Amm2", "property": "relaxed structure and formation energy", "method": {"name": "r²SCAN", "program": "dft", "known_error": "On alloys and other crystals with few anions or none in our tests, it missed measured formation enthalpies by 0.05 eV per atom and volumes by 1.5% on average. Its competing phases and elements may have used any of our builds. Put on one zero, their energies agreed within 0.13 meV per atom in nine of ten, but about one magnetic run in fifty ended in another state."}, "notes": ["A learned potential took the relaxation's first steps, and DFT finished it. No distortion of lower symmetry was looked for, except any that an order of spins or orbitals brings, so the crystal may be unstable against one.", "The values with spin–orbit coupling rest on a further run, with no atom moved. All the others leave it out.", "The hull is built from a list of measured and predicted phases of these elements, in the same method. Most of those were relaxed by a learned potential and then loosely by DFT, which in a few left the potential's cell as it was.", "The states at the Fermi level are averaged over about 0.1 eV.", "A label such as Mg1 counts that element's sites, in the structure's order.", "The formation energy is relative to hcp Mg, hcp Zn and grey Sn.", "The relaxed crystal is itself among the listed phases, one from the Materials Project.", "r²SCAN puts grey tin, the reference for Sn, about 0.1 eV per atom too far below white tin, the metal (against the real difference in Mehl et al., arXiv:2010.07168). So a metal's formation energy can be about 0.1 eV too high for each Sn atom, as our fit to measured intermetallics also finds, with a wide scatter. That changes its energy above the hull only where elemental Sn is a competing phase."], "values": {"formation_energy_eV_per_atom": -0.01, "energy_above_hull_meV_per_atom": 55, "cohesive_energy_eV_per_atom": 1.8, "band_gap_eV": 0.0, "states_at_fermi_level_per_eV_per_atom": 0.39, "unenhanced_sommerfeld_coefficient_mJ_per_K2_per_mol_of_atoms": 0.93, "density_g_per_cm3": 2.48, "volume_Å3_per_atom": 21.98, "magnetic_order": "none", "formation_energy_with_spin_orbit_eV_per_atom": -0.01, "band_gap_with_spin_orbit_eV": 0.0, "states_at_fermi_level_with_spin_orbit_per_eV_per_atom": 0.39, "dimensions_of_bonding": 3, "is_polar": true, "nearest_neighbours_Å": {"Mg–Zn": 3.06, "Mg–Sn": 3.08, "Mg–Mg": 3.09}, "neighbours": {"Mg1, Mg2 and Mg5": "12 Mg at 3.12 to 3.20 Å [anticuboctahedron]", "Mg3": "11 Mg at 3.12 to 3.19 Å and 1 Sn at 3.14 Å [anticuboctahedron]", "Mg4": "1 Zn at 3.06 Å and 11 Mg at 3.09 to 3.19 Å [anticuboctahedron]", "Mg6": "2 Zn at 3.08 and 3.22 Å, 8 Mg (4 at 3.09, 2 at 3.13 and 2 at 3.19 Å) and 2 Sn at 3.12 and 3.18 Å [anticuboctahedron]", "Mg7": "1 Zn at 3.06 Å, 1 Sn at 3.08 Å and 10 Mg at 3.09 to 3.25 Å [anticuboctahedron]", "Zn": "10 Mg (6 at 3.06, 2 at 3.08 and 2 at 3.22 Å) and 2 Sn at 3.19 Å [anticuboctahedron]", "Sn": "10 Mg at 3.08 to 3.18 Å and 2 Zn at 3.19 Å [anticuboctahedron]"}, "lowest_mixture_of_other_formulas": [{"formula": "Mg", "share_of_atoms": 0.719}, {"formula": "Mg2Sn", "space_group": "Fm-3m", "share_of_atoms": 0.188, "formation_energy_eV_per_atom": -0.26, "structure_is_from": "the Materials Project"}, {"formula": "MgZn2", "space_group": "P6_3/mmc", "share_of_atoms": 0.094, "formation_energy_eV_per_atom": -0.165, "structure_is_from": "the Materials Project"}], "energy_above_that_mixture_meV_per_atom": 55}, "structure": {"cell": {"a": 10.166, "b": 6.378, "c": 10.849}, "sites": [["Mg", "2a", 0, 0, 0], ["Mg", "2a", 0, 0, 0.4992], ["Mg", "4c", 0.2484, 0, 0.6698], ["Mg", "4c", 0.2539, 0, 0.168], ["Mg", "4d", 0, 0.2491, 0.2515], ["Mg", "4e", 0.5, 0.2497, 0.7483], ["Mg", "8f", 0.2581, 0.2448, 0.9203], ["Zn", "2b", 0.5, 0, 0.0061], ["Sn", "2b", 0.5, 0, 0.5015]], "relaxed_in": "r²SCAN", "before_relaxation": {"source": "a calculated one from the Alexandria database", "space_group": "Amm2", "cell": {"a": 10.084, "b": 6.473, "c": 10.983}, "sites": [["Mg", "2a", 0, 0, 0], ["Mg", "2a", 0, 0, 0.4983], ["Mg", "4c", 0.25, 0, 0.6683], ["Mg", "4c", 0.256, 0, 0.1665], ["Mg", "4d", 0, 0.2488, 0.2509], ["Mg", "4e", 0.5, 0.2491, 0.7463], ["Mg", "8f", 0.2596, 0.2432, 0.9191], ["Zn", "2b", 0.5, 0, 0.0051], ["Sn", "2b", 0.5, 0, 0.4994]]}}, "notes_on_the_results": {"notes": ["Another structure of this formula, one from the Materials Project in space group P-6m2, lies 8 meV per atom below the crystal. That structure has a formation energy of −0.018 eV per atom and 21.9 Å³ per atom, and is listed with 16 atoms in its primitive cell. On its own mesh of k-points, that structure's gap is zero in r²SCAN.", "No moments survive from a start with parallel spins."]}, "run_times": {"relaxation_and_ground_state": ["The learned potential PET-MAD, first guess at the structure, which DFT may not use (16 atoms): 16 s on 4 vCPUs (Intel Xeon).", "r²SCAN single point, 2 runs (16 atoms): 37 s (108 k-points, light settings) and 48 s (32 k-points, spin-polarised) on 4 vCPUs (Intel Xeon).", "r²SCAN single point, 2 runs (16 atoms): 14 s (108 k-points, spin-polarised, light settings) and 31 s (640 k-points) on 16 vCPUs.", "r²SCAN relaxation, 2 runs (16 atoms, 4 steps): 24 s (120 k-points) and 89 s (640 k-points) on 16 vCPUs (Intel Xeon).", "r²SCAN single point with band energies (16 atoms, 144 k-points, bands at 126 k-points): 13 s on 16 vCPUs (AMD EPYC).", "r²SCAN single point with density of states (16 atoms, 75 k-points, 600-point k-mesh for the density of states): 22 s on 16 vCPUs (Intel Xeon).", "r²SCAN+SOC single point with density of states (16 atoms, 75 k-points, 600-point k-mesh for the density of states): 1.9 min on 16 vCPUs (Intel Xeon).", "Together these used 89 vCPU-minutes."]}}